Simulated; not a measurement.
{"formula": "LiSbTe3O12", "space_group": "P2", "property": "band gap", "method": {"name": "HSE06, without phonons or spin–orbit coupling, but for the values that name the coupling", "program": "dft", "known_error": "In our tests on 31 oxides and halides of Zn, Cd, Ga, In, Ge, Sn or Sb, HSE06's gap was nearly always narrower than the measured one, by 0.55 eV on average."}, "notes": ["The change that spin–orbit coupling makes to the gap is from HSE06 made self-consistent with it."], "structure": {"cell": {"a": 4.819, "b": 8.416, "c": 5.175, "beta": 90.2}, "sites": [["Li", "1a", 0, -0.0061, 0], ["Sb", "1d", 0.5, 0.1011, 0.5], ["Te", "1a", 0, 0.5968, 0], ["Te", "1b", 0, 0.7824, 0.5], ["Te", "1c", 0.5, 0.2858, 0], ["O", "2e", 0.2068, 0.771, 0.8216], ["O", "2e", 0.2104, 0.6176, 0.3164], ["O", "2e", 0.239, 0.9404, 0.3571], ["O", "2e", 0.2535, 0.4471, 0.8611], ["O", "2e", 0.2815, 0.1213, 0.8232], ["O", "2e", 0.2879, 0.2686, 0.3062]], "relaxed_in": "r²SCAN", "starting_structure": "a calculated one from the Materials Project"}, "values": {"band_gap_eV": 3.47, "gap_type": "direct", "valence_top_at": "Γ", "conduction_bottom_at": "Γ", "least_direct_gap_eV": 3.47, "band_gap_with_spin_orbit_eV": 3.48, "least_direct_gap_with_spin_orbit_eV": 3.48}, "ground_state": {"method": "r²SCAN", "program": "dft", "energy_above_hull_meV_per_atom": 17, "band_gap_eV": 2.36, "band_gap_with_spin_orbit_eV": 2.37, "magnetic_order": "none"}, "run_times": {"this_property": ["HSE06 single point, 2 runs (17 atoms): 6 s (18 k-points) and 13 s (48 k-points) on 16 vCPUs.", "HSE06+SOC single point (17 atoms, 18 k-points): 59 s on 16 vCPUs (AMD EPYC).", "Together these used 21 vCPU-minutes."]}}